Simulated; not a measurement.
{"material": "amorphous SiO₂/largely crystalline HfO₂ with an oxide layer of 75% Rb and 25% Ta", "family": "dipole layers between amorphous silica and largely crystalline hafnia", "design": {"dopant": "Ta", "codopant": "Rb", "share": 75}, "added_cations_1e14_per_cm2": {"Rb": 5.44, "Ta": 1.81}, "method": "Learned potentials made this structure. NEP89 quenched the two films, and PET-MAD relaxed them, and then, with every mass set to 25 u, melted the middle of the stack at 5000 K, held it at 3200 K for 4.5 ps, cooled it to 1400 K in 9 ps and then to 100 K, and relaxed it. r²SCAN at 500 eV (PAW, Γ point, dipole correction) then relaxed it for up to 12 steps, towards 0.12 eV/Å. Atoms tagged 0 stayed where the potentials put them, and those tagged 2 moved as one body. The undoped stacks' and crystalline oxides' values were calculated beforehand in the DFT code, with the same PAW files. A threshold shift is the vacuum step of a blank, which is the same stack with a layer of HfO₂, less this stack's.", "check_against_measurements": "This method missed its check: for six elements, differences between mean shifts were 0.32 V off, where 0.25 was allowed and predicting no change gives 0.44. That supports a large change's direction, and not its size. The other quantities are unchecked. No measured shift was compared for Rb.", "limits": "There is no silicon channel, gate metal or fixed charge, and the layer was put at the interface by hand. The potentials have no explicit long-range electrostatics. PET-MAD's energies favour large dipoles more than r²SCAN's do, so it probably exaggerates differences between layers. The slab's free faces can set its gap. The melt's height is fixed by an assumed volume for each oxide, which the added thickness mostly repeats.", "note": "This is one small glass. Its step scatters from glass to glass by 0.6 to 1.2 V, depending on the layer, so only the mean of many is a prediction. A state's shares are as the DFT code divides it among the atoms, and another division would give other shares.", "zero_of_the_shifts": "The blank only adds HfO₂ to HfO₂, which should shift nothing, yet its vacuum step lies 0.26 ± 0.05 V from that of the stack with no layer, for an unknown cause. So the zero of these shifts is unsure by about that much, and those from the blank were mostly more negative than the measured ones.", "threshold_shift_of_all_cells_V": {"mean": -1.514, "standard_error": 0.102, "cells": 122, "mean_from_the_stack_with_no_layer": -1.242}, "r2SCAN": {"vacuum_step_hafnia_less_silica_eV": -0.394, "slab_gap_eV": 4.094, "highest_filled_state_shares": {"Si": 0.03, "O": 0.93, "Hf": 0.02, "Ta": 0.0, "Rb": 0.03}, "lowest_empty_state_shares": {"Si": 0.01, "O": 0.4, "Hf": 0.56, "Ta": 0.02, "Rb": 0.01}, "threshold_shift_V": -1.15, "largest_force_left_eV_per_angstrom": 0.089, "dopants": {"Rb": {"effective_coordination_number": 5.44, "oxygen_bond_angstrom": 2.901, "share_of_its_oxygens_on_Si": 0.62, "share_of_its_oxygens_on_Hf": 0.5}, "Ta": {"effective_coordination_number": 4.36, "oxygen_bond_angstrom": 1.888, "share_of_its_oxygens_on_Si": 0.11, "share_of_its_oxygens_on_Hf": 0.78}}, "Si_O_Si_bridges": 44, "oxygens_on_one_Si": 8, "O_O_bonds": 0}, "structure_from_the_learned_potentials": {"cell_angstrom": [10.5, 10.5, 29.0], "elements": "Si O Si Si Si O O O O Si O O Si O O O O O Si O O Si O O Si Si O Si O Si O O O O Si O O Si O Si O O O Si Si O Si Si Si O Si O O O Si O O O O O O O O Si O O O O O Si O O Hf O Hf O O O O O O Hf O O O Hf Hf O Hf O O Hf Hf Hf O O Hf O Hf O O Hf Hf Hf O Hf O O O Hf O O Hf Hf Hf O O O O O O Hf O O Hf O O O O O O O O O O Hf O O Hf Hf O O O O Ta O Ta Rb O Rb O O O Rb O Rb O Rb Rb O", "tags": "0000100111000100000111001101100111011011100001101100001110011011110010002212121222122121222221112111211221222211221221211221112222211111121111111111111111111111", "positions_angstrom": [[8.664, 9.329, 6.053], [10.185, 8.838, 5.992], [7.684, 6.596, 5.906], [7.259, 2.282, 8.332], [8.986, 8.575, 10.975], [2.057, 10.131, 5.974], [5.978, 1.662, 7.539], [2.49, 5.655, 11.071], [3.945, 7.671, 11.661], [2.707, 2.324, 8.98], [9.453, 3.037, 5.06], [3.985, 9.291, 7.45], [4.941, 5.082, 6.08], [10.462, 0.111, 9.272], [10.035, 4.465, 7.309], [1.264, 8.725, 8.038], [8.048, 9.364, 7.573], [1.68, 3.224, 8.106], [7.469, 8.053, 8.373], [3.924, 10.261, 12.468], [3.547, 7.278, 9.154], [3.661, 9.31, 11.276], [6.226, 5.941, 5.563], [8.746, 0.332, 5.443], [5.165, 4.372, 9.036], [3.752, 6.498, 10.555], [8.416, 2.32, 7.217], [9.297, 0.838, 10.163], [4.075, 3.187, 9.254], [5.539, 1.998, 5.993], [4.389, 0.881, 5.722], [0.154, 6.097, 12.272], [10.419, 8.244, 10.306], [7.891, 1.359, 9.508], [3.386, 0.126, 6.764], [2.102, 1.942, 10.433], [0.395, 4.995, 9.734], [2.026, 5.938, 5.927], [8.787, 10.18, 11.216], [6.982, 3.268, 15.526], [6.653, 3.655, 9.029], [6.88, 1.986, 5.07], [7.811, 8.13, 5.305], [4.512, 8.522, 8.751], [0.859, 4.606, 8.223], [9.983, 2.102, 10.859], [0.957, 2.147, 11.634], [1.22, 8.806, 6.417], [0.965, 5.146, 11.243], [4.987, 5.414, 10.314], [9.922, 4.499, 5.68], [8.8, 5.603, 5.284], [1.813, 5.718, 7.528], [5.887, 7.891, 8.232], [9.866, 7.022, 13.388], [1.071, 3.751, 12.037], [7.31, 1.875, 16.35], [4.932, 5.23, 7.683], [3.539, 5.602, 5.461], [2.186, 9.432, 10.489], [0.933, 1.285, 12.931], [0.9, 5.006, 5.163], [4.725, 9.511, 10.01], [0.91, 9.276, 9.512], [7.86, 8.038, 9.939], [0.312, 7.827, 14.41], [4.967, 3.49, 5.769], [1.839, 7.519, 5.674], [8.893, 8.692, 19.72], [8.409, 1.913, 5.646], [7.998, 6.759, 7.521], [3.024, 1.074, 8.007], [6.353, 5.159, 22.415], [7.465, 3.409, 22.124], [5.063, 10.369, 19.859], [10.186, 10.406, 21.927], [8.787, 5.309, 19.914], [7.796, 1.66, 23.938], [9.287, 8.898, 16.596], [4.987, 1.656, 23.89], [10.185, 3.402, 21.922], [3.689, 10.406, 23.513], [6.206, 10.327, 18.173], [2.217, 10.405, 22.121], [7.467, 10.411, 22.125], [1.758, 5.198, 18.055], [1.102, 1.656, 22.404], [3.047, 3.66, 18.724], [1.103, 8.656, 22.406], [2.545, 8.657, 23.936], [2.544, 1.659, 23.929], [8.941, 3.406, 23.511], [1.103, 5.155, 22.404], [10.001, 3.611, 19.842], [3.04, 2.019, 16.724], [5.638, 6.439, 17.943], [6.354, 8.66, 22.413], [3.33, 5.11, 16.652], [9.898, 6.959, 19.79], [0.636, 5.49, 16.355], [4.937, 10.409, 21.93], [4.855, 6.939, 19.864], [7.25, 5.024, 18.475], [8.94, 10.408, 23.513], [7.798, 5.157, 23.94], [7.849, 8.976, 17.915], [10.239, 1.657, 23.883], [4.988, 5.158, 23.889], [2.215, 6.906, 22.122], [6.351, 1.659, 22.414], [1.208, 10.345, 18.322], [8.964, 6.204, 14.46], [3.69, 6.905, 23.514], [3.687, 3.406, 23.513], [10.235, 10.3, 19.763], [10.184, 6.905, 21.923], [4.987, 8.656, 23.886], [0.896, 8.609, 20.286], [2.544, 5.156, 23.935], [0.619, 7.182, 18.141], [6.332, 1.438, 20.274], [8.943, 6.907, 23.514], [7.797, 8.663, 23.94], [0.576, 1.703, 20.195], [2.064, 1.845, 18.535], [8.303, 3.194, 18.894], [4.936, 6.907, 21.93], [10.239, 5.154, 23.879], [4.936, 3.406, 21.931], [2.216, 3.408, 22.118], [10.239, 8.652, 23.882], [5.31, 3.426, 15.484], [3.023, 6.552, 19.001], [6.15, 8.519, 20.23], [8.838, 7.906, 12.436], [2.23, 8.487, 18.556], [5.762, 3.37, 18.153], [7.465, 6.91, 22.13], [7.109, 1.682, 18.355], [9.794, 6.943, 16.219], [8.755, 0.402, 18.53], [0.815, 5.222, 20.124], [3.534, 1.017, 19.439], [0.583, 3.406, 18.171], [4.194, 3.497, 17.053], [8.43, 6.803, 17.9], [5.032, 7.486, 16.435], [6.645, 5.67, 13.045], [7.527, 4.52, 16.473], [8.73, 0.072, 14.418], [3.414, 8.438, 16.859], [3.701, 8.797, 19.805], [6.538, 8.536, 16.331], [5.794, 1.685, 12.063], [6.124, 5.389, 20.215], [10.217, 3.403, 14.778], [4.934, 6.743, 14.828], [2.526, 5.926, 14.159], [2.363, 10.3, 14.68], [7.531, 3.154, 14.039]]}, "structure_after_r2SCAN": {"cell_angstrom": [10.5, 10.5, 29.0], "elements": "Si O Si Si Si O O O O Si O O Si O O O O O Si O O Si O O Si Si O Si O Si O O O O Si O O Si O Si O O O Si Si O Si Si Si O Si O O O Si O O O O O O O O Si O O O O O Si O O Hf O Hf O O O O O O Hf O O O Hf Hf O Hf O O Hf Hf Hf O O Hf O Hf O O Hf Hf Hf O Hf O O O Hf O O Hf Hf Hf O O O O O O Hf O O Hf O O O O O O O O O O Hf O O Hf Hf O O O O Ta O Ta Rb O Rb O O O Rb O Rb O Rb Rb O", "tags": "0000100111000100000111001101100111011011100001101100001110011011110010002212121222122121222221112111211221222211221221211221112222211111121111111111111111111111", "positions_angstrom": [[8.664, 9.329, 6.053], [10.185, 8.838, 5.992], [7.684, 6.596, 5.906], [7.259, 2.282, 8.332], [8.996, 8.555, 10.938], [2.057, 10.131, 5.974], [5.978, 1.662, 7.539], [2.562, 5.488, 10.909], [3.858, 7.612, 11.624], [2.721, 2.332, 8.967], [9.453, 3.037, 5.06], [3.985, 9.291, 7.45], [4.941, 5.082, 6.08], [10.458, 0.118, 9.241], [10.035, 4.465, 7.309], [1.264, 8.725, 8.038], [8.048, 9.364, 7.573], [1.68, 3.224, 8.106], [7.469, 8.053, 8.373], [3.907, 10.16, 12.496], [3.553, 7.263, 9.112], [3.626, 9.26, 11.276], [6.226, 5.941, 5.563], [8.746, 0.332, 5.443], [5.186, 4.368, 9.025], [3.766, 6.458, 10.496], [8.416, 2.32, 7.217], [9.296, 0.834, 10.15], [4.092, 3.19, 9.226], [5.539, 1.998, 5.993], [4.389, 0.881, 5.722], [0.278, 6.118, 12.115], [10.406, 8.232, 10.233], [7.891, 1.355, 9.497], [3.386, 0.126, 6.764], [2.126, 1.925, 10.406], [0.36, 4.947, 9.715], [2.026, 5.938, 5.927], [8.797, 10.156, 11.18], [7.286, 3.001, 15.185], [6.675, 3.666, 9.006], [6.88, 1.986, 5.07], [7.811, 8.13, 5.305], [4.512, 8.522, 8.751], [0.859, 4.606, 8.223], [10.001, 2.088, 10.834], [0.978, 2.098, 11.602], [1.22, 8.806, 6.417], [1.026, 5.066, 11.18], [5.049, 5.425, 10.282], [9.922, 4.499, 5.68], [8.8, 5.603, 5.284], [1.813, 5.718, 7.528], [5.887, 7.891, 8.232], [9.996, 6.963, 13.267], [1.096, 3.698, 12.016], [7.658, 1.611, 15.994], [4.932, 5.23, 7.683], [3.539, 5.602, 5.461], [2.168, 9.431, 10.475], [0.988, 1.174, 12.849], [0.9, 5.006, 5.163], [4.705, 9.482, 10.026], [0.901, 9.287, 9.498], [7.842, 8.013, 9.939], [0.489, 7.744, 14.251], [4.967, 3.49, 5.769], [1.839, 7.519, 5.674], [9.242, 8.376, 19.442], [8.409, 1.913, 5.646], [7.998, 6.759, 7.521], [3.024, 1.074, 8.007], [6.715, 4.838, 22.028], [7.826, 3.089, 21.738], [5.371, 10.082, 19.482], [10.548, 10.086, 21.54], [9.126, 4.971, 19.596], [8.157, 1.34, 23.552], [9.512, 8.65, 16.44], [5.348, 1.336, 23.504], [10.547, 3.082, 21.536], [4.05, 10.086, 23.127], [6.456, 10.084, 17.774], [2.578, 10.085, 21.735], [7.828, 10.091, 21.739], [2.077, 4.902, 17.682], [1.463, 1.336, 22.017], [3.357, 3.347, 18.337], [1.465, 8.336, 22.02], [2.906, 8.337, 23.55], [2.905, 1.338, 23.543], [9.302, 3.086, 23.125], [1.464, 4.835, 22.018], [10.338, 3.29, 19.469], [3.346, 1.716, 16.341], [5.923, 6.06, 17.588], [6.715, 8.34, 22.026], [3.667, 4.826, 16.274], [10.216, 6.635, 19.457], [0.934, 5.252, 16.019], [5.299, 10.089, 21.544], [5.177, 6.621, 19.484], [7.573, 4.706, 18.155], [9.302, 10.088, 23.127], [8.159, 4.837, 23.554], [8.046, 8.675, 17.732], [10.6, 1.337, 23.497], [5.349, 4.837, 23.503], [2.577, 6.586, 21.736], [6.712, 1.339, 22.028], [1.526, 10.036, 17.909], [9.146, 6.066, 14.294], [4.051, 6.585, 23.128], [4.048, 3.086, 23.127], [10.566, 9.981, 19.388], [10.545, 6.585, 21.536], [5.348, 8.336, 23.5], [1.257, 8.306, 19.908], [2.906, 4.836, 23.549], [0.93, 6.906, 17.8], [6.654, 1.13, 19.902], [9.304, 6.586, 23.128], [8.158, 8.342, 23.554], [0.923, 1.383, 19.803], [2.377, 1.529, 18.151], [8.637, 2.889, 18.517], [5.297, 6.586, 21.544], [10.6, 4.834, 23.493], [5.297, 3.086, 21.545], [2.578, 3.088, 21.732], [10.6, 8.331, 23.496], [5.609, 3.068, 15.095], [3.332, 6.247, 18.643], [6.524, 8.204, 19.753], [8.917, 7.864, 12.389], [2.564, 8.184, 18.198], [6.054, 3.05, 17.787], [7.827, 6.59, 21.744], [7.422, 1.396, 17.993], [10.057, 6.732, 16.026], [9.01, 0.094, 18.278], [1.152, 4.903, 19.726], [3.833, 0.703, 19.07], [0.898, 3.091, 17.773], [4.505, 3.192, 16.676], [8.714, 6.493, 17.648], [5.309, 7.098, 16.069], [7.025, 5.367, 12.663], [7.8, 4.247, 16.14], [8.95, -0.144, 14.22], [3.685, 8.064, 16.461], [4.053, 8.477, 19.424], [6.79, 8.171, 16.097], [5.72, 1.626, 12.291], [6.45, 5.069, 19.854], [10.454, 3.061, 14.815], [5.294, 6.405, 14.433], [2.723, 5.885, 13.929], [2.341, 10.056, 14.633], [7.85, 2.93, 13.704]]}, "run_times": ["melt and quench of 2 cells with the learned potential PET-MAD, 64 runs (160 atoms): 2,483 to 6,581 s each on 4 vCPUs (AMD EPYC, Intel Xeon).", "r²SCAN relaxation, 122 runs (160 atoms): 119 to 1,539 s each on 16 vCPUs (AMD EPYC, Intel Xeon).", "HSE06 single point, 3 runs (160 atoms): 380 to 467 s each on 16 vCPUs (AMD EPYC)."]}